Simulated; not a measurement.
{"formula": "Ti2MnNiPd2Al2", "space_group": "P-4m2", "property": "plasma frequency and Fermi velocity", "method": {"name": "r²SCAN", "program": "The DFT code and BoltzTraP2 26.3.1", "known_error": "In our tests on 28 metals, its plasma frequencies missed the measured ones by 13% in the median and were mostly too high, most of all in the magnets Fe and FeSn, at 1.7 and 2.6 times the measured."}, "notes": ["BoltzTraP2 interpolated the bands from 180 irreducible k-points. The sums over the Fermi surface are at 300 K, without spin–orbit coupling. The plasma frequency is Drude's, unscreened. All electrons are taken to have one mean free path λ, which isn't calculated. Correlations that make electrons heavier are left out."], "structure": {"cell": {"a": 4.247, "c": 6.069}, "sites": [["Ti", "2g", 0, 0.5, 0.2487], ["Mn", "1a", 0, 0, 0], ["Ni", "1c", 0.5, 0.5, 0.5], ["Pd", "1b", 0.5, 0.5, 0], ["Pd", "1d", 0, 0, 0.5], ["Al", "2g", 0, 0.5, 0.7495]], "relaxed_in": "r²SCAN", "starting_structure": "a calculated one from the Open Quantum Materials Database"}, "values": {"plasma_frequency_eV": 3.53, "rms_fermi_velocity_1e5_m_per_s": 3.78, "resistivity_times_mean_free_path_1e-16_ohm_m2": 15.4, "lowest_plasma_frequency_eV": 3.48, "highest_plasma_frequency_eV": 3.64, "resistivity_times_mean_free_path_along_best_axis_1e-16_ohm_m2": 14.5, "resistivity_times_mean_free_path_along_worst_axis_1e-16_ohm_m2": 15.8}, "ground_state": {"method": "r²SCAN", "program": "dft", "energy_above_hull_meV_per_atom": 48, "magnetic_order": "none"}, "notes_on_the_results": {"notes": ["The plasma frequency is 3.48 eV in the ab plane and 3.64 along c, with a root mean square of 3.53. On their own k-mesh, these sums have 0.46 states per eV and atom at the Fermi level.", "The resistivity times λ is 15.8 × 10⁻¹⁶ Ω m² in the ab plane and 14.5 along c, with a harmonic mean of 15.4."]}, "run_times": {"this_property": ["r²SCAN single point with band energies, 2 runs (8 atoms, 392 k-points): 14 s (bands at 75 k-points) and 17 s (bands at 180 k-points) on 4 vCPUs (AMD EPYC).", "r²SCAN single point with band energies (8 atoms, 392 k-points, bands at 320 k-points): 12 s on 16 vCPUs (AMD EPYC).", "BoltzTraP2, band interpolation and Boltzmann transport, 2 runs (8 atoms, 5 bands): 3 s (75 irreducible k-points) and 3 s (180 irreducible k-points) on 4 vCPUs (AMD EPYC).", "Together these used 5.7 vCPU-minutes."]}}